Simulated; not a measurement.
{"formula": "Co2(AsO4)(OH)", "space_group": "Pnnm", "property": "magnetic ordering temperature, exchange couplings and magnons", "method": {"name": "r²SCAN+U (U = 2.3 eV on Co) fit to collinear orders' energies, with a classical Monte Carlo", "program": "The DFT code and UppASD 6.0.2", "known_error": "On oxides and fluorides with a U it was mostly too low, and came within a quarter of the measured ordering temperature for 7 of 9 in our first test but only 1 of 11 in a second, where it gave 0.1 to 2 times the measured one, and it was far too high for a ferromagnetic iodide."}, "notes": ["These values belong to the calculated collinear order, which may well not be the real one, and another order would have others.", "The couplings are from the energies of collinear orders, with the relaxed crystal held. 23 runs were made, in cells of up to 72 atoms. The k-meshes have 16 to 24 points.", "The model leaves out anisotropy, which can hold a collinear order against a small gain.", "The Curie–Weiss temperature is much rougher than an ordering temperature, and can have the wrong sign where couplings compete.", "A coupling's neighbours are the number of such pairs that an atom of its first site has, on average.", "With the same couplings, quantum spins S would have mean-field and Curie–Weiss temperatures (S + 1)/S times as large as these classical ones.", "With a U the couplings and magnons may still be too strong. Classical spins order too low, which can hide that in the temperature.", "An element's sites are numbered as they come in the structure.", "The remaining notes are on the crystal's structure and ground state.", "In our tests on oxides, the gap in r²SCAN with a U missed measured ones by 0.5 eV on average, and was about as often too wide as too narrow.", "r²SCAN+U can choose the wrong magnetic order, or give one to a crystal that really has none."], "caution": "Some of these results are doubtful; see the notes after them.", "structure": {"cell": {"a": 8.323, "b": 8.546, "c": 6.097}, "sites": [["Co", "4e", 0, 0, 0.2461], ["Co", "4g", 0.1375, 0.3729, 0], ["H", "4g", 0.2162, 0.0883, 0], ["As", "4g", 0.2486, 0.7464, 0], ["O", "4g", 0.1025, 0.6091, 0], ["O", "4g", 0.1079, 0.1286, 0], ["O", "4g", 0.4238, 0.6454, 0], ["O", "8h", 0.2294, 0.8634, 0.2228]], "relaxed_in": "r²SCAN+U (U = 2.3 eV on Co)", "starting_structure": "a measured one from the Crystallography Open Database"}, "values": {"neel_temperature_K": null, "mean_field_temperature_K": null, "curie_weiss_temperature_K": -44, "model_keeps_the_order": false, "magnon_bandwidth_meV": null, "mean_spins_with_what_they_induce_μB": {"Co1": 3.0, "Co2": 3.0}, "chief_couplings": [{"pair": "Co1–Co1", "distance_Å": 3.0, "neighbours": 1, "spins": "parallel", "J_meV": 5.04}, {"pair": "Co1–Co1", "distance_Å": 3.1, "neighbours": 1, "spins": "parallel", "J_meV": 3.29}, {"pair": "Co1–Co1", "distance_Å": 6.1, "neighbours": 2, "spins": "parallel", "J_meV": -0.22}, {"pair": "Co1–Co1", "distance_Å": 6.7, "neighbours": 4, "spins": "opposed", "J_meV": -0.81}, {"pair": "Co2–Co2", "distance_Å": 3.16, "neighbours": 1, "spins": "parallel", "J_meV": -3.06}, {"pair": "Co2–Co2", "distance_Å": 5.57, "neighbours": 4, "spins": "opposed", "J_meV": -0.4}, {"pair": "Co2–Co2", "distance_Å": 5.57, "neighbours": 4, "spins": "opposed", "J_meV": 0.05}, {"pair": "Co2–Co2", "distance_Å": 6.1, "neighbours": 2, "spins": "parallel", "J_meV": -0.89}, {"pair": "Co1–Co2", "distance_Å": 3.56, "neighbours": 2, "spins": "parallel", "J_meV": -0.56}, {"pair": "Co1–Co2", "distance_Å": 3.7, "neighbours": 2, "spins": "opposed", "J_meV": -4.97}, {"pair": "Co1–Co2", "distance_Å": 5.57, "neighbours": 2, "spins": "parallel", "J_meV": 0.08}, {"pair": "Co1–Co2", "distance_Å": 5.63, "neighbours": 2, "spins": "parallel", "J_meV": 0.12}, {"pair": "Co1–Co2", "distance_Å": 5.68, "neighbours": 2, "spins": "opposed", "J_meV": 0.06}]}, "ground_state": {"method": "r²SCAN+U", "program": "dft", "energy_above_hull_meV_per_atom": 0, "magnetic_order": "antiferromagnetic"}, "notes_on_the_results": {"notes": ["They are fitted to E = −Σ J e·e over pairs of unit vectors, so a positive J favours parallel spins. There are 16 couplings, out to 6.7 Å, which take in those of longer bonds. Of the couplings, 3 are too small to tell from none, and taken as none. The fit misses the energies by 0.05 meV per spin, where those energies span 12 meV per spin. One of the orders lies 0.27 meV per spin below the calculated order.", "All of one atom's couplings add up to: Co1 +20.2, Co2 +5.69 meV. In such a sum each counts as positive where it favours this order. In the model, parallel spins lie 12 meV per spin above this order, with the structure held.", "Cooled in UppASD, the model ends in a spiral or canted state, 1.1 meV per spin below this order. That gain is 14.1% of the cooled state's energy. In that state the Co2–Co2 pairs at 3.16 Å that are parallel in this order have a mean cosine of −0.86, and the Co1–Co2 pairs at 3.56 Å that are parallel in this order have a mean cosine of +0.26.", "In a classical Monte Carlo (UppASD) the cooled state orders at 17 K, against 61 K in mean field. Since that state isn't the collinear order that was calculated, neither of its temperatures is given as a value."]}, "run_times": {"this_property": ["r²SCAN+U single point, 20 runs (spin-polarised): from 27 s (36 atoms, 24 k-points) to 3.4 min (72 atoms, 16 k-points) on 16 vCPUs, summing to 32 min.", "r²SCAN+U single point, 3 runs (36 atoms, 24 k-points, spin-polarised): 80 s to 3.6 min each on 4 vCPUs (Intel Xeon), summing to 6.5 min.", "UppASD, classical Heisenberg Monte Carlo temperature scan with the model's ground state (8 spins and 78 couplings per cell, supercells of some thousands of spins): 26 s on 16 vCPUs (AMD EPYC).", "Together these used 9.2 vCPU-hours."]}}